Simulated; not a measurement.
{"formula": "NaYSe2", "space_group": "R-3m", "property": "electronic permittivity and Born charges", "method": {"name": "HSE06 perturbation theory, with the ions held, on the structure from r²SCAN+rVV10", "program": "dft", "known_error": "In our tests of HSE06 on 19 crystals without moments, the electronic permittivity was typically 2% from the measured one, and at worst 35% too low."}, "notes": ["The indices and the reflectance, at normal incidence, hold well below the gap and above the vibrations, and the polarisability is by Clausius and Mossotti's relation. A single permittivity is a mean over directions, and the single index and the reflectance follow from the mean electronic permittivity. The principal indices are listed lowest first, and the birefringence is their spread.", "Tensors have x along a and y in the plane of a and b, and a Born tensor is that of the atom at its site's listed position, with a row for each direction of the field.", "The structure's stability wasn't tested in HSE06.", "The remaining notes are on the crystal's structure and ground state.", "The gap in r²SCAN+rVV10 is typically 20 to 30% too narrow, by our tests."], "values": {"electronic_permittivity": 5.29, "refractive_index": 2.3, "principal_refractive_indices": [2.127, 2.383, 2.383], "birefringence": 0.256, "reflectance_below_the_gap": 0.155, "electronic_polarisability_Å3_per_formula_unit": 14.1, "electronic_permittivity_tensor": [[5.68, 0, 0], [0, 5.68, 0], [0, 0, 4.52]], "born_charges_e": [{"site": "Na", "mean": 1.29, "tensor": [[1.11, 0, 0], [0, 1.11, 0], [0, 0, 1.66]]}, {"site": "Y", "mean": 3.39, "tensor": [[4.1, 0, 0], [0, 4.1, 0], [0, 0, 1.96]]}, {"site": "Se", "mean": -2.34, "tensor": [[-2.6, 0, 0], [0, -2.6, 0], [0, 0, -1.81]]}]}, "structure": {"cell": {"a": 4.114, "c": 20.597}, "sites": [["Na", "3a", 0, 0, 0], ["Y", "3b", 0, 0, 0.5], ["Se", "6c", 0, 0, 0.2444]], "relaxed_in": "r²SCAN+rVV10", "starting_structure": "a calculated one from the Materials Project"}, "ground_state": {"method": "r²SCAN+rVV10", "program": "dft", "energy_above_hull_meV_per_atom": 0, "magnetic_order": "none"}, "run_times": {"this_property": ["HSE06 single point (4 atoms, 36 k-points): 6 s on 16 vCPUs (AMD EPYC).", "HSE06 DFPT permittivity and Born charges with their ground state (4 atoms, 36 k-points, further k-points of its own for the field's response): 27 s on 16 vCPUs (AMD EPYC).", "Together these used 8.8 vCPU-minutes."]}}